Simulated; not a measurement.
{"formula": "Ni4Rh2Zn", "space_group": "C2/m", "property": "plasma frequency and Fermi velocity", "method": {"name": "r²SCAN", "program": "The DFT code and BoltzTraP2 26.3.1", "known_error": "In our tests on 28 metals, its plasma frequencies missed the measured ones by 13% in the median and were mostly too high, most of all in the magnets Fe and FeSn, at 1.7 and 2.6 times the measured."}, "notes": ["The sums over the Fermi surface are at 300 K, without spin–orbit coupling. The plasma frequency is Drude's, unscreened. All electrons are taken to have one mean free path λ, which isn't calculated. Correlations that make electrons heavier are left out.", "These are the figures of the magnetic order that is given, and can change much with that order.", "The remaining notes are on the crystal's structure and ground state.", "r²SCAN can give a metal moments that are too large, or that the real one lacks, and can choose the wrong order."], "caution": "Some of these results are doubtful; see the notes after them.", "structure": {"cell": {"a": 8.137, "b": 3.606, "c": 5.75, "beta": 97.76}, "sites": [["Ni", "4i", 0.1439, 0, 0.4302], ["Ni", "4i", 0.2867, 0, 0.8516], ["Rh", "4i", 0.423, 0, 0.2845], ["Zn", "2a", 0, 0, 0]], "relaxed_in": "r²SCAN", "starting_structure": "a calculated one from the Alexandria database"}, "values": {"plasma_frequency_eV": 4.48, "rms_fermi_velocity_1e5_m_per_s": 3.37, "resistivity_times_mean_free_path_1e-16_ohm_m2": 10.8, "lowest_plasma_frequency_eV": 4.1, "highest_plasma_frequency_eV": 4.81, "resistivity_times_mean_free_path_along_best_axis_1e-16_ohm_m2": 10.2, "resistivity_times_mean_free_path_along_worst_axis_1e-16_ohm_m2": 11.1, "spin_polarisation_of_current_percent": 50}, "ground_state": {"method": "r²SCAN", "program": "dft", "energy_above_hull_meV_per_atom": 54, "magnetic_order": "ferromagnetic"}, "notes_on_the_results": {"notes": ["The plasma frequency is 4.81 eV at 12° from [10−1], 4.50 along b and 4.10 at 20° from the normal to the ab plane, with a root mean square of 4.48.", "The resistivity times λ is 10.2 × 10⁻¹⁶ Ω m² at 9° from [10−1], 11.0 along b and 11.1 at 23° from the normal to the ab plane, with a harmonic mean of 10.8.", "The mean plasma frequency is 3.87 eV for the majority spin and 2.25 eV for the minority spin, which add in squares. In these sums the two spins have 0.16 and 0.65 states per eV and atom, with root-mean-square velocities of 6.50 and 1.89 × 10⁵ m/s. With one relaxation time, the current's spin polarisation is 50%, in favour of the majority spin.", "A check of the slopes at some points suggests that the interpolation makes the plasma frequency about 4% too low.", "The remaining notes are on the crystal's structure and ground state.", "The ground state leaves out spin–orbit coupling, which is strong on Rh, and can change or remove the moments, and with them the order and any gap."]}, "run_times": {"this_property": ["r²SCAN single point with band energies, 46 runs (7 atoms, 1,120 k-points, spin-polarised): from 19 s (bands at 586 k-points) to 38 s (bands at 347 k-points) on 16 vCPUs (AMD EPYC), summing to 20 min.", "BoltzTraP2, band interpolation and Boltzmann transport, 3 runs (7 atoms, 14 bands): from 19 s (239 irreducible k-points) to 34 s (1,796 irreducible k-points) on 4 vCPUs (Intel Xeon), summing to 75 s.", "BoltzTraP2, band interpolation and Boltzmann transport, 2 runs (7 atoms, 14 bands): 84 s (5,330 irreducible k-points) and 12 min (15,238 irreducible k-points) on 32 vCPUs (AMD EPYC).", "Together these used 13 vCPU-hours."]}}